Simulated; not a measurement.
{"formula": "CsHg5Cl11", "space_group": "C2/m", "property": "relaxed structure and formation energy", "method": {"name": "r²SCAN+rVV10", "program": "dft", "known_error": "On layered crystals in our tests, it missed measured formation enthalpies by 0.08 eV per atom and volumes by 1.9% on average. Its competing phases and elements may have used any of our builds. Put on one zero, their energies agreed within 0.13 meV per atom in nine of ten, but about one magnetic run in fifty ended in another state."}, "notes": ["A learned potential took the relaxation's first steps, and DFT finished it. No distortion of lower symmetry was looked for, except any that an order of spins or orbitals brings, so the crystal may be unstable against one.", "The values with spin–orbit coupling rest on a further run, with no atom moved. All the others leave it out.", "The hull is built from a list of measured and predicted phases of these elements, in the same method. Most of those were relaxed by a learned potential and then loosely by DFT, which in a few left the potential's cell as it was.", "A label such as Hg1 counts that element's sites, in the structure's order.", "The formation energy is relative to bcc Cs, solid Hg and Cl₂ molecules.", "Our list of phases has no other structure of this formula, so none was compared.", "The gap of a halide in r²SCAN+rVV10 is typically 25 to 35% too narrow, by our tests."], "values": {"formation_energy_eV_per_atom": -1.046, "energy_above_hull_meV_per_atom": 0, "cohesive_energy_eV_per_atom": 2.16, "band_gap_eV": 3.05, "gap_is_direct": false, "least_direct_gap_eV": 3.27, "density_g_per_cm3": 5.38, "volume_Å3_per_atom": 27.7, "magnetic_order": "none", "formation_energy_with_spin_orbit_eV_per_atom": -1.042, "band_gap_with_spin_orbit_eV": 3.02, "least_direct_gap_with_spin_orbit_eV": 3.24, "dimensions_of_bonding": 2, "is_polar": false, "nearest_neighbours_Å": {"Hg–Cl": 2.32, "Cs–Cl": 3.31}, "neighbours": {"Cs": "12 Cl at 3.31 to 4.08 Å [CsCl₁₂ icosahedron]", "Hg1": "6 Cl (2 at 2.32 and 4 at 3.17 Å, the nearest two 180° apart)", "Hg2": "7 Cl (2 at 2.33 to 2.34 and 5 at 3.05 to 3.24 Å, the nearest two 177° apart)", "Cl1": "4 Hg at 3.05 Å and 2 Cs at 3.31 Å", "Cl2 and Cl4": "3 Hg (1 at 2.32 to 2.33 and 2 at 3.17 to 3.24 Å) and 1 Cs at 3.68 to 4.08 Å", "Cl3": "3 Hg (1 at 2.34, 1 at 3.10 and 1 at 3.19 Å) and 1 Cs at 3.59 Å"}, "shortest_distances_of_other_pairs_Å": {"Hg–Hg": 3.8}, "lowest_mixture_of_other_formulas": [{"formula": "HgCl2", "space_group": "Pnma", "share_of_atoms": 0.529, "formation_energy_eV_per_atom": -0.845, "structure_is_from": "the Materials Project"}, {"formula": "CsHg2Cl5", "space_group": "P2_1/m", "share_of_atoms": 0.471, "formation_energy_eV_per_atom": -1.26, "structure_is_by_analogy": true}], "energy_above_that_mixture_meV_per_atom": -6}, "measured": ["Measured at an unlisted temperature: a = 11.879 Å, b = 14.269 Å, c = 6.668 Å and β = 119.93° (Zhurnal Neorganicheskoi Khimii 39, 550, 1994; COD 1536392). The relaxed volume is 3.9% smaller. In the measured cell, the relaxed fractional coordinates put every atom within 0.06 Å of its measured place.", "Measured: volume 28.81 Å³/atom (diffraction)."], "structure": {"cell": {"a": 11.666, "b": 13.979, "c": 6.624, "beta": 119.34}, "sites": [["Cs", "2a", 0, 0, 0], ["Hg", "2b", 0, 0.5, 0], ["Hg", "8j", 0.186, 0.1706, 0.6863], ["Cl", "2c", 0, 0, 0.5], ["Cl", "4i", 0.3476, 0, 0.6072], ["Cl", "8j", 0.0768, 0.2247, 0.3022], ["Cl", "8j", 0.204, 0.3757, 0.9256]], "relaxed_in": "r²SCAN+rVV10", "before_relaxation": {"source": "a measured one from the Crystallography Open Database", "space_group": "C2/m", "cell": {"a": 11.879, "b": 14.269, "c": 6.668, "beta": 119.93}, "sites": [["Cs", "2a", 0, 0, 0], ["Hg", "2b", 0, 0.5, 0], ["Hg", "8j", 0.185, 0.1697, 0.6846], ["Cl", "2c", 0, 0, 0.5], ["Cl", "4i", 0.3504, 0, 0.6122], ["Cl", "8j", 0.0775, 0.2219, 0.3078], ["Cl", "8j", 0.2043, 0.3748, 0.9344]]}}, "notes_on_the_results": {"notes": ["Through its 6 Cl, Hg1 shares edges with 4 Hg, and corners with 4 Hg (Hg–Cl–Hg 133°). Through its 7 Cl, Hg2 shares a face with 1 Hg, edges with 4 Hg, and corners with 4 Hg. That count leaves out Cs.", "The strongest bonds, judged by their lengths, form layers, and the shortest contact between those is Hg–Cl at 3.10 Å.", "The relaxed crystal is itself among the listed phases, one from the Materials Project, and the Materials Project or the COD lists a sample in its space group.", "No moments survive from a start with parallel spins.", "The band gap is indirect, from the zone-boundary point k = (0, 1, 0) to Γ. The least direct gap lies at Γ. Here k is in the reciprocal axes of the conventional cell."]}, "run_times": {"relaxation_and_ground_state": ["r²SCAN+rVV10 single point (17 atoms, 24 k-points, spin-polarised): 9 s on 16 vCPUs (AMD EPYC).", "r²SCAN+rVV10 single point (17 atoms, 18 k-points): 15 s on 4 vCPUs (AMD EPYC).", "r²SCAN+rVV10 relaxation, 2 runs (17 atoms): 14 s (90 k-points, 2 steps) and 15 s (24 k-points, 7 steps) on 16 vCPUs (AMD EPYC).", "r²SCAN+rVV10 single point with band energies, 2 runs (17 atoms, 24 k-points): 7 s (bands at 10 k-points) and 13 s (bands at 67 k-points) on 16 vCPUs (AMD EPYC).", "r²SCAN+rVV10+SOC single point with band energies (17 atoms, 18 k-points, bands at 11 k-points): 17 s on 16 vCPUs (AMD EPYC).", "Together these used 21 vCPU-minutes."]}}